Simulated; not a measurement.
{"formula": "Zr3FeCo8", "space_group": "R3m", "property": "magnetic moments under pressure", "method": {"name": "r²SCAN, from cells of slightly less and more volume with the shape and atoms relaxed, at 0 K", "program": "dft", "known_error": "In our tests of r²SCAN on three strongly magnetic metals, the net moment's fall with pressure was within 12% of the measured one in two of them, but three times too small in YFe₂, and in 29 crystals whose d ln m/d ln V was 1 or more, another meta-GGA found no magnetic order in half, and typically differed by a factor of two in the rest."}, "notes": ["The remaining notes are on the crystal's structure and ground state.", "r²SCAN puts the magnetic metals Cr, Fe and Co too low in energy beside many of their compounds, so one that has been made can seem unstable, most of all where that element is among its competing phases.", "r²SCAN can give a metal moments that are too large, or that the real one lacks, and can choose the wrong order."], "values": {"log_moment_slope_with_log_volume": 1.03, "hydrostatic_bulk_modulus_GPa": 172}, "structure": {"cell": {"a": 4.836, "c": 23.772}, "sites": [["Zr", "3a", 0, 0, 0], ["Zr", "3a", 0, 0, 0.1279], ["Zr", "3a", 0, 0, 0.5112], ["Fe", "3a", 0, 0, 0.6317], ["Co", "3a", 0, 0, 0.3164], ["Co", "3a", 0, 0, 0.8161], ["Co", "9b", 0.1674, 0.8326, 0.3989], ["Co", "9b", 0.1659, 0.8341, 0.9011]], "relaxed_in": "r²SCAN", "starting_structure": "a calculated one, made by putting other elements into a structure from the Materials Project or the Crystallography Open Database and relaxing it with the learned potential PET-OMat"}, "ground_state": {"method": "r²SCAN", "program": "dft", "energy_above_hull_meV_per_atom": 53, "magnetic_order": "ferromagnetic"}, "notes_on_the_results": {"notes": ["With 2% less and more volume (steps of 0.02 in ln V), and the shape and atoms relaxed, in the same magnetic order, the pressure changes by +3.61 and −3.29 GPa, which is a bulk modulus of 172 GPa. Each 1% of volume changes a by 0.33% and c by 0.34%.", "The integral of the spin density's size, which is 1.56 μB per atom, changes by −2.06% when squeezed and by +2.06% when stretched, so d ln m/d ln V is 1.03. The net moment changes by −0.150 and +0.154 μB per formula unit."]}, "run_times": {"this_property": ["r²SCAN relaxation in a fixed cell, 5 runs (12 atoms, 500 k-points, spin-polarised): from 48 s (2 steps) to 1.8 min (4 steps) on 16 vCPUs, summing to 5.3 min."]}}